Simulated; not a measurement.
{"formula": "Zr3CoIr2Ga2Al", "space_group": "Amm2", "property": "electric field gradients and quadrupole couplings", "method": {"name": "r²SCAN", "program": "dft", "known_error": "These runs use the DFT code's usual PAW data, as the ground state did."}, "notes": ["The gradients are for atoms at rest. Vzz is the tensor's principal value of largest size. A coupling is the size of eQVzz/h, for the isotope's tabulated quadrupole moment Q (Stone, IAEA, INDC(NDS)-0833, 2021). A site's number counts its element's sites in the structure's order.", "Spin–orbit coupling is left out, which can move the gradients at and beside Ir. In our tests it moved some heavy elements' by next to nothing, and Bi's in Bi₂Se₃ by over half.", "The gradients are those of the magnetic state, whose order, uneven filling of the orbitals or slight distortion can give a site a gradient or an asymmetry that the structure's symmetry forbids. Where it makes a site's atoms differ, the largest is given. An NQR line leaves out the hyperfine field of that order, which would split it.", "The remaining notes are on the crystal's structure and ground state.", "r²SCAN puts the magnetic metals Cr, Fe and Co too low in energy beside many of their compounds, so one that has been made can seem unstable, most of all where that element is among its competing phases.", "r²SCAN can give a metal moments that are too large, or that the real one lacks, and can choose the wrong order."], "caution": "Some of these results are doubtful; see the notes after them.", "structure": {"cell": {"a": 3.289, "b": 12.587, "c": 7.229}, "sites": [["Zr", "2a", 0, 0, 0], ["Zr", "4d", 0, 0.1972, 0.4176], ["Co", "2a", 0, 0, 0.6122], ["Ir", "4e", 0.5, 0.1647, 0.1158], ["Ga", "4e", 0.5, 0.1307, 0.7411], ["Al", "2b", 0.5, 0, 0.3528]], "relaxed_in": "r²SCAN", "starting_structure": "a calculated one from the Open Quantum Materials Database"}, "values": {"sites": {"Zr1": {"Vzz_1e21_V_per_m2": 4.57, "asymmetry": 0.15, "isotope": "91Zr", "quadrupole_coupling_size_MHz": 19.5, "highest_NQR_line_MHz": 5.81}, "Zr2": {"Vzz_1e21_V_per_m2": 5.53, "asymmetry": 0.31, "isotope": "91Zr", "quadrupole_coupling_size_MHz": 23.5, "highest_NQR_line_MHz": 6.93}, "Co": {"Vzz_1e21_V_per_m2": 11.8, "asymmetry": 0.14, "isotope": "59Co", "quadrupole_coupling_size_MHz": 120, "highest_NQR_line_MHz": 25.7}, "Ir": {"Vzz_1e21_V_per_m2": 40.7, "asymmetry": 0.16, "Vzz_axis": "along a", "isotope": "191Ir", "quadrupole_coupling_size_MHz": 802, "highest_NQR_line_MHz": 403}, "Ga": {"Vzz_1e21_V_per_m2": 3.54, "asymmetry": 0.34, "isotope": "69Ga", "quadrupole_coupling_size_MHz": 14.6, "highest_NQR_line_MHz": 7.46}, "Al": {"Vzz_1e21_V_per_m2": 1.09, "asymmetry": 0.34, "isotope": "27Al", "quadrupole_coupling_size_MHz": 3.87, "highest_NQR_line_MHz": 1.14}}}, "ground_state": {"method": "r²SCAN", "program": "dft", "energy_above_hull_meV_per_atom": 17, "magnetic_order": "ferromagnetic", "kind_of_order_is_decided_in_this_method": false}, "notes_on_the_results": {"notes": ["By Löwdin's projections in the DFT code, Ir's d orbitals hold 8.00 electrons, and dxy + dx²−y² − (dxz + dyz)/2 − dz² is +0.06, with z along the axis of Vzz. These counts move charge from anions to cations, so they compare only between sites with like neighbours, and to about 0.03 electron. A positive imbalance makes Vzz more positive, but uneven p orbitals, which aren't counted, often outweigh it.", "The gradient at Ir is less sure than the known error says.", "At Zr1, Zr2, Co, Ga and Al, a coarser mesh of k-points may change the gradient by up to a quarter, or by 0.04 × 10²¹ V/m² where it is small.", "The remaining notes are on the crystal's structure and ground state.", "The magnetic order is undecided, since the lowest states are too close to rank with confidence."]}, "run_times": {"this_property": ["r²SCAN single point with electric field gradients (9 atoms, 2,688 k-points, spin-polarised): 4.2 min on 16 vCPUs (Intel Xeon).", "r²SCAN single point with electric field gradients on a coarser k-mesh as a check (9 atoms, 1,344 k-points, spin-polarised): 3.4 min on 16 vCPUs (Intel Xeon).", "r²SCAN single point (9 atoms, 624 k-points, spin-polarised): 55 s on 16 vCPUs (AMD EPYC).", "Together these used 2.3 vCPU-hours."]}}